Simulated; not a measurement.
{"formula": "Sr2GdIrO6", "space_group": "P2_1/c", "property": "relaxed structure and formation energy", "method": {"name": "r²SCAN", "program": "our DFT code", "known_error": "On oxides and halides in our tests, it missed measured formation enthalpies by 0.07 eV per atom and volumes by 1% on average. Its competing phases and elements may have used any of our builds. Put on one zero, their energies agreed within 0.13 meV per atom in nine of ten, but about one magnetic run in fifty ended in another state."}, "notes": ["A learned potential took the relaxation's first steps, and DFT finished it. No distortion of lower symmetry was looked for, except any that an order of spins or orbitals brings, so the crystal may be unstable against one.", "The values with spin–orbit coupling rest on a further run, with no atom moved and the spins started along c. All the others leave it out. In our tests on six compounds, our DFT code and VASP differed by 0.01 eV per atom on average in the coupling's effect on the formation energy.", "The hull is built from a list of measured and predicted phases of these elements, in the same method. Most of those were relaxed by a learned potential and then loosely by DFT, which in a few left the potential's cell as it was.", "In our tests the cohesive energies of 22 transition metals missed by 0.4 eV per atom on average, and a compound carries its elements' errors in proportion.", "The states at the Fermi level are averaged over about 0.1 eV.", "A label such as O1 counts that element's sites, in the structure's order.", "Our list of phases has no other structure of this formula, so none was compared.", "Without a U, r²SCAN can turn an insulating oxide or halide with moments into a metal.", "The magnetic orders were compared without spin–orbit coupling, which is strong on Ir, and can change which is lowest.", "r²SCAN can give a metal moments that are too large, or that the real one lacks, and can choose the wrong order."], "caution": "Some of these results are doubtful; see the notes after them.", "values": {"formation_energy_eV_per_atom": -2.558, "energy_above_hull_meV_per_atom": 0, "cohesive_energy_eV_per_atom": 5.74, "band_gap_eV": 0.0, "states_at_fermi_level_per_eV_per_atom": 0.31, "unenhanced_sommerfeld_coefficient_mJ_per_K2_per_mol_of_atoms": 0.74, "density_g_per_cm3": 7.38, "volume_Å3_per_atom": 13.97, "magnetic_order": "ferrimagnetic", "kind_of_order_is_decided_in_this_method": true, "net_moment_μB_per_formula_unit": 5.0, "formation_energy_with_spin_orbit_eV_per_atom": -2.576, "band_gap_with_spin_orbit_eV": 0.0, "states_at_fermi_level_with_spin_orbit_per_eV_per_atom": 0.23, "dimensions_of_bonding": 3, "is_polar": false, "nearest_neighbours_Å": {"Ir–O": 1.96, "Gd–O": 2.24, "Sr–O": 2.55}, "neighbours": {"Sr": "10 O (8 at 2.55 to 2.92 and 2 at 3.29 to 3.30 Å) [2 more O at 3.48 to 3.53 Å]", "Gd": "6 O (2 at 2.24 and 4 at 2.25 Å) [GdO₆ octahedron]", "Ir": "6 O (2 at 1.96 and 4 at 1.97 Å) [IrO₆ octahedron]", "O1": "1 Ir at 1.97 Å, 1 Gd at 2.24 Å and 4 Sr (2 at 2.55 to 2.65 and 2 at 3.29 to 3.30 Å)", "O2": "1 Ir at 1.96 Å, 1 Gd at 2.25 Å and 3 Sr (1 at 2.56, 1 at 2.79 and 1 at 2.92 Å)", "O3": "1 Ir at 1.97 Å, 1 Gd at 2.25 Å and 3 Sr (1 at 2.56, 1 at 2.80 and 1 at 2.87 Å)"}, "shortest_distances_of_other_pairs_Å": {"Sr–Ir": 3.39, "Sr–Gd": 3.41}, "lowest_mixture_of_other_formulas": [{"formula": "Sr5Ir3O12", "space_group": "P-62m", "share_of_atoms": 0.5, "formation_energy_eV_per_atom": -2.079, "structure_is_by_analogy": true}, {"formula": "Gd2O3", "space_group": "Ia-3", "share_of_atoms": 0.25, "formation_energy_eV_per_atom": -3.722, "structure_is_from": "the Materials Project"}, {"formula": "Sr3IrO6", "space_group": "P1", "share_of_atoms": 0.25, "formation_energy_eV_per_atom": -2.306, "structure_is_by_analogy": true}], "energy_above_that_mixture_meV_per_atom": -12}, "structure": {"cell": {"a": 5.803, "b": 5.85, "c": 10.025, "beta": 124.82}, "sites": [["Sr", "4e", 0.2601, 0.0374, 0.7515], ["Gd", "2a", 0, 0, 0], ["Ir", "2d", 0.5, 0, 0.5], ["O", "4e", 0.193, 0.0176, 0.2677], ["O", "4e", 0.2686, 0.6962, 0.0381], ["O", "4e", 0.3471, 0.2284, 0.0407]], "relaxed_in": "r²SCAN", "before_relaxation": {"source": "a guess, made by putting other elements into another crystal's structure, and relaxing or resizing it with learned potentials", "space_group": "P2_1/c", "cell": {"a": 5.814, "b": 5.871, "c": 10.052, "beta": 124.88}, "sites": [["Sr", "4e", 0.2597, 0.0353, 0.751], ["Gd", "2a", 0, 0, 0], ["Ir", "2d", 0.5, 0, 0.5], ["O", "4e", 0.1938, 0.0164, 0.2676], ["O", "4e", 0.2681, 0.6991, 0.0377], ["O", "4e", 0.3448, 0.2304, 0.0406]]}}, "notes_on_the_results": {"notes": ["Through its 10 O, Sr shares faces with 2 Sr, 2 Gd and 2 Ir, edges with 4 Sr, 2 Gd and 2 Ir, and corners with 8 Sr. Through its 6 O, Gd shares faces with 4 Sr, edges with 4 Sr, and corners with 6 Ir. Through its 6 O, Ir shares faces with 4 Sr, edges with 4 Sr, and corners with 6 Gd.", "The formation energy is relative to fcc Sr (ferromagnetic in r²SCAN, unlike the real metal; the moments lower that metal by about 8 meV per Sr atom), ferromagnetic hcp Gd, fcc Ir and O₂ molecules.", "The relaxed crystal is itself among the listed phases, one built by analogy with a form of Sr₂TbIrO₆.", "By the formula's charges, its Ir has four 5d electrons, and in an octahedron spin–orbit coupling usually leaves such an ion with no moment (J = 0). So the real crystal may well have no moments on Ir, and no order of them. In our tests K₂OsBr₆ and Ba₂YIrO₆ kept their moments even with the coupling, though both are really non-magnetic (Warzanowski et al., doi:10.1103/PhysRevB.108.125120, 2023; and Hammerath et al., arXiv:1707.06027, 2017)."]}, "run_times": {"relaxation_and_ground_state": ["The learned potential PET-OMat, first guess at the structure, which DFT may not use (20 atoms): 8 s on 4 vCPUs (AMD EPYC).", "Our DFT code, r²SCAN single point (20 atoms, 36 k-points, spin-polarised): 30 s on 4 vCPUs (Intel Xeon).", "Our DFT code, r²SCAN single point, 26 runs (spin-polarised): from 10 s (20 atoms, 96 k-points, light settings) to 74 s (40 atoms, 50 k-points, light settings) on 16 vCPUs, summing to 18 min.", "Our DFT code, r²SCAN relaxation, 3 runs (spin-polarised): from 48 s (20 atoms, 150 k-points, 6 steps) to 2.1 min (40 atoms, 32 k-points, 10 steps) on 16 vCPUs (Intel Xeon), summing to 4.2 min.", "Our DFT code, r²SCAN single point with band energies, 2 runs (20 atoms, 336 k-points, spin-polarised): 38 s (bands at 241 k-points) and 43 s (bands at 10 k-points) on 16 vCPUs.", "Our DFT code, r²SCAN single point with density of states (20 atoms, 64 k-points, 512-point k-mesh for the density of states, spin-polarised): 32 s on 16 vCPUs (Intel Xeon).", "Our DFT code, r²SCAN+SOC single point with density of states (20 atoms, 64 k-points, 512-point k-mesh for the density of states): 2.7 min on 16 vCPUs (Intel Xeon).", "Together these used 7.3 vCPU-hours."]}}